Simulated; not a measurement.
{"formula": "Na3AsS3", "space_group": "P2_13", "property": "elastic stiffness", "method": {"name": "r²SCAN, from the stresses under strains of about 1% with the atoms relaxed, at 0 K", "program": "dft", "known_error": "In our tests of r²SCAN on semiconductors and insulators without moments, the bulk modulus was typically 6% from the measured one (167 crystals), and the shear modulus 4%, mostly too high (57)."}, "notes": ["The constants are the independent ones, in Voigt's notation.", "The first three moduli are a polycrystal's, as Hill's means of Reuss's and Voigt's bounds, and they give the sound speeds and the Debye temperature. The hydrostatic bulk modulus is a single crystal's, in the limit of zero pressure. The minimum conductivity is Cahill's estimate of what vibrations alone would carry in the same solid fully disordered, at high temperature, and isn't the crystal's.", "An elastically stable crystal can still have unstable vibrations.", "The remaining notes are on the crystal's structure and ground state.", "The gap in r²SCAN is typically 20 to 30% too narrow, by our tests."], "caution": "The crystal's structure or ground state is in some doubt; see the notes after the results.", "values": {"bulk_modulus_GPa": 25.2, "shear_modulus_GPa": 14.0, "young_modulus_GPa": 35.5, "poisson_ratio": 0.27, "elastically_stable": true, "elastic_constants_GPa": {"C11": 42.2, "C12": 16.7, "C44": 15.0}, "density_g_per_cm3": 2.57, "hydrostatic_bulk_modulus_GPa": 25.2, "bulk_modulus_bounds_GPa": [25.2, 25.2], "shear_modulus_bounds_GPa": [14.0, 14.1], "universal_anisotropy_index": 0.05, "bulk_over_shear_modulus": 1.8, "young_moduli_along_x_y_z_GPa": [32.7, 32.7, 32.7], "linear_compressibilities_along_x_y_z_per_TPa": [13.2, 13.2, 13.2], "longitudinal_sound_speed_km_per_s": 4.14, "transverse_sound_speed_km_per_s": 2.34, "mean_sound_speed_km_per_s": 2.6, "debye_temperature_K": 276, "minimum_lattice_thermal_conductivity_W_per_m_K": 0.62}, "measured": ["Measured: density 2.47 g/cm³."], "structure": {"cell": {"a": 8.533}, "sites": [["Na", "4a", 0.0814, 0.0814, 0.0814], ["Na", "4a", 0.3115, 0.3115, 0.3115], ["Na", "4a", 0.8183, 0.8183, 0.8183], ["As", "4a", 0.5278, 0.5278, 0.5278], ["S", "12b", 0.0016, 0.2245, 0.3948]], "relaxed_in": "r²SCAN", "starting_structure": "a measured one from the Crystallography Open Database"}, "ground_state": {"method": "r²SCAN", "program": "dft", "energy_above_hull_meV_per_atom": 0, "magnetic_order": "none"}, "notes_on_the_results": {"notes": ["The remaining notes are on the crystal's structure and ground state.", "Learned potentials relaxed some other structures of this formula and put them higher, and DFT didn't calculate them, so one may still be lower."]}, "run_times": {"this_property": ["r²SCAN relaxation in a fixed cell for the elastic constants, 3 runs (28 atoms, 32 k-points, 5 steps): 17 to 45 s each on 16 vCPUs (AMD EPYC), summing to 1.7 min."]}}